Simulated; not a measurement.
{"series": "A molecule breaks one of a surface atom's bonds (the etchant: COF₂; the proton's relay: none; the atom's end groups: F₂; the atom's bonds to the solid: 2; the earlier steps: 1 × HF; the kind of bond: one to the solid)", "what_changes": "the surface and its site", "about": "These values are gathered from the members' own records, and the series may have further members that aren't given here. A pair of members is compared in the methods that have both. The methods disagree on it if two put it in opposite orders, each by more than any stated margin, and it's otherwise too close to tell if one is within that margin. Signs are counted likewise. A percentage is null where the mean size is within the margin. Agreement between methods doesn't show that they're right.", "quantities": [{"quantity": "the barrier from the lowest earlier minimum on the surface to the saddle, in eV", "methods_and_checks": [{"for": ["amorphous SiO₂ with 4.1 F per nm²; site 1; (*O)₂SiF₂; bond to *O (a back bond)", "amorphous SiO₂ with 4.1 OH per nm²; site 1; (*O)₂SiF₂; bond to *O (a back bond)", "α-cristobalite SiO₂(101) with 4.9 F per nm²; site 1; (*O)₂SiF₂; bond to *O (a back bond)", "α-cristobalite SiO₂(101) with 4.9 single silanols per nm²; site 1; (*O)₂SiF₂; bond to *O (a back bond)"], "about": "Plane-wave PAW DFT on slabs in VASP 6.6.1, with no zero-point terms. A learned potential proposed the structures, r²SCAN+rVV10 converged them, and any other method is a single point on those. Where 17 saddles from the same search were set against experiments, mostly for small molecules on silicon and metals, r²SCAN+rVV10's energy from the gas was off by 0.38 eV on average (70% of their mean size), and too low in 16. Against seven measured activation energies of eliminations from silanes, halodisilanes and germanes in the gas, r²SCAN+rVV10 with zero-point terms was off by 0.18 eV on average (8%), and missed our mark on the changes between like reactions (0.28 eV off, or about 100% of their mean size). On those molecules ωB97M-V (7%) and CCSD(T) (5%) met our marks. The highest step of one atom's removal didn't predict the measured activation energies of eight whole etches of Si and SiO₂, and missed our mark. Three of those, all by halogens or their atoms, had a stage for which no path to a stable product was found, and the other five were off by 0.8 eV on average (about 80%). These checks, and any counts of repeated searches, are from calculations in our DFT code, another code. The quickest 26 of 28 steps that were searched afresh in both codes had the same sort of outcome, though in one a search found only a part of the path. Their r²SCAN+rVV10 barriers and other energies differed by a mean 0.018 eV (under 2%), and by at most 0.05 eV but for two reaction energies (0.13 and 0.28 eV), whose searches probably found different products. The other 2 weren't compared. RPBE has no dispersion term, so can put a state that dispersion binds, as it does a large adsorbed molecule, far too high. The methods' agreement is therefore also counted without it. A value “on a cluster” is a hybrid's on the slab, corrected to the named method on a cluster that is cut from it, and so isn't independent of that hybrid's."}, {"for": ["amorphous Si₃N₄ with 4.3 F and 4.3 NH per nm²; site 1; (*N)₂SiF₂; bond to *N (a back bond)", "β-Si₃N₄(0001) with 6.0 F and 6.0 NH per nm²; site 1; (*N)₂SiF₂; bond to *N (a back bond)", "β-Si₃N₄(0001) with 6.0 NH₂ and 6.0 NH per nm²; site 1; (*N)₂SiF₂; bond to *N (a back bond)"], "about": "Plane-wave PAW DFT on slabs in VASP 6.6.1, with no zero-point terms. A learned potential proposed the structures, r²SCAN+rVV10 converged them, and any other method is a single point on those. Where 17 saddles from the same search were set against experiments, mostly for small molecules on silicon and metals, r²SCAN+rVV10's energy from the gas was off by 0.38 eV on average (70% of their mean size), and too low in 16. Against seven measured activation energies of eliminations from silanes, halodisilanes and germanes in the gas, r²SCAN+rVV10 with zero-point terms was off by 0.18 eV on average (8%), and missed our mark on the changes between like reactions (0.28 eV off, or about 100% of their mean size). On those molecules ωB97M-V (7%) and CCSD(T) (5%) met our marks. The highest step of one atom's removal didn't predict the measured activation energies of eight whole etches of Si and SiO₂, and missed our mark. Three of those, all by halogens or their atoms, had a stage for which no path to a stable product was found, and the other five were off by 0.8 eV on average (about 80%). These checks, and any counts of repeated searches, are from calculations in our DFT code, another code. The quickest 26 of 28 steps that were searched afresh in both codes had the same sort of outcome, though in one a search found only a part of the path. Their r²SCAN+rVV10 barriers and other energies differed by a mean 0.018 eV (under 2%), and by at most 0.05 eV but for two reaction energies (0.13 and 0.28 eV), whose searches probably found different products. The other 2 weren't compared. RPBE has no dispersion term, so can put a state that dispersion binds, as it does a large adsorbed molecule, far too high. The methods' agreement is therefore also counted without it."}], "members": [{"member": "amorphous SiO₂ with 4.1 F per nm²; site 1; (*O)₂SiF₂; bond to *O (a back bond)", "note": "Its own record lists a doubt.", "r²SCAN+rVV10": 1.83, "CCSD(T) on a cluster": 2.2, "HSE06-D3(BJ)": 2.12, "rev-vdW-DF2": 1.77, "RPBE": 2.14, "ωB97M-V on a cluster": 2.08}, {"member": "amorphous SiO₂ with 4.1 OH per nm²; site 1; (*O)₂SiF₂; bond to *O (a back bond)", "note": "Its own record lists a doubt.", "r²SCAN+rVV10": 1.8, "CCSD(T) on a cluster": 2.16, "HSE06-D3(BJ)": 2.1, "rev-vdW-DF2": 1.79, "RPBE": 2.32, "ωB97M-V on a cluster": 2.04}, {"member": "amorphous Si₃N₄ with 4.3 F and 4.3 NH per nm²; site 1; (*N)₂SiF₂; bond to *N (a back bond)", "note": "Its own record lists a doubt.", "r²SCAN+rVV10": 0.9, "HSE06-D3(BJ)": 1.12, "rev-vdW-DF2": 0.85, "RPBE": 1.4}, {"member": "α-cristobalite SiO₂(101) with 4.9 F per nm²; site 1; (*O)₂SiF₂; bond to *O (a back bond)", "r²SCAN+rVV10": 1.79, "CCSD(T) on a cluster": 2.17, "HSE06-D3(BJ)": 2.1, "rev-vdW-DF2": 1.73, "RPBE": 2.24, "ωB97M-V on a cluster": 2.05}, {"member": "α-cristobalite SiO₂(101) with 4.9 single silanols per nm²; site 1; (*O)₂SiF₂; bond to *O (a back bond)", "r²SCAN+rVV10": 1.95, "CCSD(T) on a cluster": 2.29, "HSE06-D3(BJ)": 2.24, "rev-vdW-DF2": 1.85, "RPBE": 2.24, "ωB97M-V on a cluster": 2.16}, {"member": "β-Si₃N₄(0001) with 6.0 F and 6.0 NH per nm²; site 1; (*N)₂SiF₂; bond to *N (a back bond)", "note": "Its own record lists a doubt.", "r²SCAN+rVV10": 1.32, "HSE06-D3(BJ)": 1.67, "rev-vdW-DF2": 1.31, "RPBE": 2.01}, {"member": "β-Si₃N₄(0001) with 6.0 NH₂ and 6.0 NH per nm²; site 1; (*N)₂SiF₂; bond to *N (a back bond)", "note": "Its own record lists a doubt.", "r²SCAN+rVV10": 1.14, "HSE06-D3(BJ)": 1.42, "rev-vdW-DF2": 1.14, "RPBE": 1.91}], "agreement": {"margin": 0.03, "all methods but CCSD(T) on a cluster and RPBE and ωB97M-V on a cluster": {"on_each_member's_sign": {"agree": 7, "disagree": 0}, "on_each_pair's_order": {"agree": 18, "disagree": 0, "too_close_to_tell": 3}}, "all methods": {"on_each_member's_sign": {"agree": 7, "disagree": 0}, "on_each_pair's_order": {"agree": 16, "disagree": 3, "too_close_to_tell": 2}}, "HSE06-D3(BJ) against r²SCAN+rVV10": {"on_each_member's_sign": {"agree": 7, "disagree": 0}, "on_each_pair's_order": {"agree": 18, "disagree": 0, "too_close_to_tell": 3}, "mean_difference": 0.291, "mean_absolute_difference_as_percent_of_the_mean_size": 19.0, "mean_absolute_difference_in_changes_between_members_as_percent_of_their_mean_size": 9.2}, "rev-vdW-DF2 against r²SCAN+rVV10": {"on_each_member's_sign": {"agree": 7, "disagree": 0}, "on_each_pair's_order": {"agree": 19, "disagree": 0, "too_close_to_tell": 2}, "mean_difference": -0.0414, "mean_absolute_difference_as_percent_of_the_mean_size": 2.7, "mean_absolute_difference_in_changes_between_members_as_percent_of_their_mean_size": 9.0}, "RPBE against r²SCAN+rVV10": {"on_each_member's_sign": {"agree": 7, "disagree": 0}, "on_each_pair's_order": {"agree": 16, "disagree": 2, "too_close_to_tell": 3}, "mean_difference": 0.504, "mean_absolute_difference_as_percent_of_the_mean_size": 32.9, "mean_absolute_difference_in_changes_between_members_as_percent_of_their_mean_size": 45.3}, "CCSD(T) on a cluster against r²SCAN+rVV10": {"on_each_member's_sign": {"agree": 4, "disagree": 0}, "on_each_pair's_order": {"agree": 3, "disagree": 0, "too_close_to_tell": 3}, "mean_difference": 0.363, "mean_absolute_difference_as_percent_of_the_mean_size": 19.7, "mean_absolute_difference_in_changes_between_members_as_percent_of_their_mean_size": 25.5}, "ωB97M-V on a cluster against r²SCAN+rVV10": {"on_each_member's_sign": {"agree": 4, "disagree": 0}, "on_each_pair's_order": {"agree": 3, "disagree": 0, "too_close_to_tell": 3}, "mean_difference": 0.24, "mean_absolute_difference_as_percent_of_the_mean_size": 13.0, "mean_absolute_difference_in_changes_between_members_as_percent_of_their_mean_size": 31.4}}}, {"quantity": "the largest rise on the whole way from the reactants to the products, any desorption included, in eV", "methods_and_checks": [{"for": ["amorphous SiO₂ with 4.1 F per nm²; site 1; (*O)₂SiF₂; bond to *O (a back bond)", "amorphous SiO₂ with 4.1 OH per nm²; site 1; (*O)₂SiF₂; bond to *O (a back bond)", "α-cristobalite SiO₂(101) with 4.9 F per nm²; site 1; (*O)₂SiF₂; bond to *O (a back bond)", "α-cristobalite SiO₂(101) with 4.9 single silanols per nm²; site 1; (*O)₂SiF₂; bond to *O (a back bond)"], "about": "Plane-wave PAW DFT on slabs in VASP 6.6.1, with no zero-point terms. A learned potential proposed the structures, r²SCAN+rVV10 converged them, and any other method is a single point on those. Where 17 saddles from the same search were set against experiments, mostly for small molecules on silicon and metals, r²SCAN+rVV10's energy from the gas was off by 0.38 eV on average (70% of their mean size), and too low in 16. Against seven measured activation energies of eliminations from silanes, halodisilanes and germanes in the gas, r²SCAN+rVV10 with zero-point terms was off by 0.18 eV on average (8%), and missed our mark on the changes between like reactions (0.28 eV off, or about 100% of their mean size). On those molecules ωB97M-V (7%) and CCSD(T) (5%) met our marks. The highest step of one atom's removal didn't predict the measured activation energies of eight whole etches of Si and SiO₂, and missed our mark. Three of those, all by halogens or their atoms, had a stage for which no path to a stable product was found, and the other five were off by 0.8 eV on average (about 80%). These checks, and any counts of repeated searches, are from calculations in our DFT code, another code. The quickest 26 of 28 steps that were searched afresh in both codes had the same sort of outcome, though in one a search found only a part of the path. Their r²SCAN+rVV10 barriers and other energies differed by a mean 0.018 eV (under 2%), and by at most 0.05 eV but for two reaction energies (0.13 and 0.28 eV), whose searches probably found different products. The other 2 weren't compared. RPBE has no dispersion term, so can put a state that dispersion binds, as it does a large adsorbed molecule, far too high. The methods' agreement is therefore also counted without it. A value “on a cluster” is a hybrid's on the slab, corrected to the named method on a cluster that is cut from it, and so isn't independent of that hybrid's."}, {"for": ["amorphous Si₃N₄ with 4.3 F and 4.3 NH per nm²; site 1; (*N)₂SiF₂; bond to *N (a back bond)", "β-Si₃N₄(0001) with 6.0 F and 6.0 NH per nm²; site 1; (*N)₂SiF₂; bond to *N (a back bond)", "β-Si₃N₄(0001) with 6.0 NH₂ and 6.0 NH per nm²; site 1; (*N)₂SiF₂; bond to *N (a back bond)"], "about": "Plane-wave PAW DFT on slabs in VASP 6.6.1, with no zero-point terms. A learned potential proposed the structures, r²SCAN+rVV10 converged them, and any other method is a single point on those. Where 17 saddles from the same search were set against experiments, mostly for small molecules on silicon and metals, r²SCAN+rVV10's energy from the gas was off by 0.38 eV on average (70% of their mean size), and too low in 16. Against seven measured activation energies of eliminations from silanes, halodisilanes and germanes in the gas, r²SCAN+rVV10 with zero-point terms was off by 0.18 eV on average (8%), and missed our mark on the changes between like reactions (0.28 eV off, or about 100% of their mean size). On those molecules ωB97M-V (7%) and CCSD(T) (5%) met our marks. The highest step of one atom's removal didn't predict the measured activation energies of eight whole etches of Si and SiO₂, and missed our mark. Three of those, all by halogens or their atoms, had a stage for which no path to a stable product was found, and the other five were off by 0.8 eV on average (about 80%). These checks, and any counts of repeated searches, are from calculations in our DFT code, another code. The quickest 26 of 28 steps that were searched afresh in both codes had the same sort of outcome, though in one a search found only a part of the path. Their r²SCAN+rVV10 barriers and other energies differed by a mean 0.018 eV (under 2%), and by at most 0.05 eV but for two reaction energies (0.13 and 0.28 eV), whose searches probably found different products. The other 2 weren't compared. RPBE has no dispersion term, so can put a state that dispersion binds, as it does a large adsorbed molecule, far too high. The methods' agreement is therefore also counted without it."}], "members": [{"member": "amorphous SiO₂ with 4.1 F per nm²; site 1; (*O)₂SiF₂; bond to *O (a back bond)", "note": "Its own record lists a doubt.", "r²SCAN+rVV10": 1.83, "CCSD(T) on a cluster": 2.2, "HSE06-D3(BJ)": 2.12, "rev-vdW-DF2": 1.77, "RPBE": 2.39, "ωB97M-V on a cluster": 2.08}, {"member": "amorphous SiO₂ with 4.1 OH per nm²; site 1; (*O)₂SiF₂; bond to *O (a back bond)", "note": "Its own record lists a doubt.", "r²SCAN+rVV10": 1.8, "CCSD(T) on a cluster": 2.16, "HSE06-D3(BJ)": 2.1, "rev-vdW-DF2": 1.79, "RPBE": 2.32, "ωB97M-V on a cluster": 2.04}, {"member": "amorphous Si₃N₄ with 4.3 F and 4.3 NH per nm²; site 1; (*N)₂SiF₂; bond to *N (a back bond)", "note": "Its own record lists a doubt.", "r²SCAN+rVV10": 0.9, "HSE06-D3(BJ)": 1.12, "rev-vdW-DF2": 0.85, "RPBE": 1.44}, {"member": "α-cristobalite SiO₂(101) with 4.9 F per nm²; site 1; (*O)₂SiF₂; bond to *O (a back bond)", "r²SCAN+rVV10": 1.79, "CCSD(T) on a cluster": 2.17, "HSE06-D3(BJ)": 2.1, "rev-vdW-DF2": 1.73, "RPBE": 2.45, "ωB97M-V on a cluster": 2.05}, {"member": "α-cristobalite SiO₂(101) with 4.9 single silanols per nm²; site 1; (*O)₂SiF₂; bond to *O (a back bond)", "r²SCAN+rVV10": 1.95, "CCSD(T) on a cluster": 2.29, "HSE06-D3(BJ)": 2.24, "rev-vdW-DF2": 1.85, "RPBE": 2.24, "ωB97M-V on a cluster": 2.16}, {"member": "β-Si₃N₄(0001) with 6.0 F and 6.0 NH per nm²; site 1; (*N)₂SiF₂; bond to *N (a back bond)", "note": "Its own record lists a doubt.", "r²SCAN+rVV10": 1.32, "HSE06-D3(BJ)": 1.67, "rev-vdW-DF2": 1.31, "RPBE": 2.16}, {"member": "β-Si₃N₄(0001) with 6.0 NH₂ and 6.0 NH per nm²; site 1; (*N)₂SiF₂; bond to *N (a back bond)", "note": "Its own record lists a doubt.", "r²SCAN+rVV10": 1.14, "HSE06-D3(BJ)": 1.42, "rev-vdW-DF2": 1.14, "RPBE": 1.91}], "agreement": {"margin": 0.03, "all methods but CCSD(T) on a cluster and RPBE and ωB97M-V on a cluster": {"on_each_member's_sign": {"agree": 7, "disagree": 0}, "on_each_pair's_order": {"agree": 18, "disagree": 0, "too_close_to_tell": 3}}, "all methods": {"on_each_member's_sign": {"agree": 7, "disagree": 0}, "on_each_pair's_order": {"agree": 15, "disagree": 5, "too_close_to_tell": 1}}, "HSE06-D3(BJ) against r²SCAN+rVV10": {"on_each_member's_sign": {"agree": 7, "disagree": 0}, "on_each_pair's_order": {"agree": 18, "disagree": 0, "too_close_to_tell": 3}, "mean_difference": 0.291, "mean_absolute_difference_as_percent_of_the_mean_size": 19.0, "mean_absolute_difference_in_changes_between_members_as_percent_of_their_mean_size": 9.2}, "rev-vdW-DF2 against r²SCAN+rVV10": {"on_each_member's_sign": {"agree": 7, "disagree": 0}, "on_each_pair's_order": {"agree": 19, "disagree": 0, "too_close_to_tell": 2}, "mean_difference": -0.0414, "mean_absolute_difference_as_percent_of_the_mean_size": 2.7, "mean_absolute_difference_in_changes_between_members_as_percent_of_their_mean_size": 9.0}, "RPBE against r²SCAN+rVV10": {"on_each_member's_sign": {"agree": 7, "disagree": 0}, "on_each_pair's_order": {"agree": 15, "disagree": 4, "too_close_to_tell": 2}, "mean_difference": 0.597, "mean_absolute_difference_as_percent_of_the_mean_size": 39.0, "mean_absolute_difference_in_changes_between_members_as_percent_of_their_mean_size": 45.3}, "CCSD(T) on a cluster against r²SCAN+rVV10": {"on_each_member's_sign": {"agree": 4, "disagree": 0}, "on_each_pair's_order": {"agree": 3, "disagree": 0, "too_close_to_tell": 3}, "mean_difference": 0.363, "mean_absolute_difference_as_percent_of_the_mean_size": 19.7, "mean_absolute_difference_in_changes_between_members_as_percent_of_their_mean_size": 25.5}, "ωB97M-V on a cluster against r²SCAN+rVV10": {"on_each_member's_sign": {"agree": 4, "disagree": 0}, "on_each_pair's_order": {"agree": 3, "disagree": 0, "too_close_to_tell": 3}, "mean_difference": 0.24, "mean_absolute_difference_as_percent_of_the_mean_size": 13.0, "mean_absolute_difference_in_changes_between_members_as_percent_of_their_mean_size": 31.4}}}, {"quantity": "the saddle's energy from the gas, in eV", "methods_and_checks": [{"for": ["amorphous SiO₂ with 4.1 F per nm²; site 1; (*O)₂SiF₂; bond to *O (a back bond)", "amorphous SiO₂ with 4.1 OH per nm²; site 1; (*O)₂SiF₂; bond to *O (a back bond)", "α-cristobalite SiO₂(101) with 4.9 F per nm²; site 1; (*O)₂SiF₂; bond to *O (a back bond)", "α-cristobalite SiO₂(101) with 4.9 single silanols per nm²; site 1; (*O)₂SiF₂; bond to *O (a back bond)"], "about": "Plane-wave PAW DFT on slabs in VASP 6.6.1, with no zero-point terms. A learned potential proposed the structures, r²SCAN+rVV10 converged them, and any other method is a single point on those. Where 17 saddles from the same search were set against experiments, mostly for small molecules on silicon and metals, r²SCAN+rVV10's energy from the gas was off by 0.38 eV on average (70% of their mean size), and too low in 16. Against seven measured activation energies of eliminations from silanes, halodisilanes and germanes in the gas, r²SCAN+rVV10 with zero-point terms was off by 0.18 eV on average (8%), and missed our mark on the changes between like reactions (0.28 eV off, or about 100% of their mean size). On those molecules ωB97M-V (7%) and CCSD(T) (5%) met our marks. The highest step of one atom's removal didn't predict the measured activation energies of eight whole etches of Si and SiO₂, and missed our mark. Three of those, all by halogens or their atoms, had a stage for which no path to a stable product was found, and the other five were off by 0.8 eV on average (about 80%). These checks, and any counts of repeated searches, are from calculations in our DFT code, another code. The quickest 26 of 28 steps that were searched afresh in both codes had the same sort of outcome, though in one a search found only a part of the path. Their r²SCAN+rVV10 barriers and other energies differed by a mean 0.018 eV (under 2%), and by at most 0.05 eV but for two reaction energies (0.13 and 0.28 eV), whose searches probably found different products. The other 2 weren't compared. RPBE has no dispersion term, so can put a state that dispersion binds, as it does a large adsorbed molecule, far too high. The methods' agreement is therefore also counted without it. A value “on a cluster” is a hybrid's on the slab, corrected to the named method on a cluster that is cut from it, and so isn't independent of that hybrid's."}, {"for": ["amorphous Si₃N₄ with 4.3 F and 4.3 NH per nm²; site 1; (*N)₂SiF₂; bond to *N (a back bond)", "β-Si₃N₄(0001) with 6.0 F and 6.0 NH per nm²; site 1; (*N)₂SiF₂; bond to *N (a back bond)", "β-Si₃N₄(0001) with 6.0 NH₂ and 6.0 NH per nm²; site 1; (*N)₂SiF₂; bond to *N (a back bond)"], "about": "Plane-wave PAW DFT on slabs in VASP 6.6.1, with no zero-point terms. A learned potential proposed the structures, r²SCAN+rVV10 converged them, and any other method is a single point on those. Where 17 saddles from the same search were set against experiments, mostly for small molecules on silicon and metals, r²SCAN+rVV10's energy from the gas was off by 0.38 eV on average (70% of their mean size), and too low in 16. Against seven measured activation energies of eliminations from silanes, halodisilanes and germanes in the gas, r²SCAN+rVV10 with zero-point terms was off by 0.18 eV on average (8%), and missed our mark on the changes between like reactions (0.28 eV off, or about 100% of their mean size). On those molecules ωB97M-V (7%) and CCSD(T) (5%) met our marks. The highest step of one atom's removal didn't predict the measured activation energies of eight whole etches of Si and SiO₂, and missed our mark. Three of those, all by halogens or their atoms, had a stage for which no path to a stable product was found, and the other five were off by 0.8 eV on average (about 80%). These checks, and any counts of repeated searches, are from calculations in our DFT code, another code. The quickest 26 of 28 steps that were searched afresh in both codes had the same sort of outcome, though in one a search found only a part of the path. Their r²SCAN+rVV10 barriers and other energies differed by a mean 0.018 eV (under 2%), and by at most 0.05 eV but for two reaction energies (0.13 and 0.28 eV), whose searches probably found different products. The other 2 weren't compared. RPBE has no dispersion term, so can put a state that dispersion binds, as it does a large adsorbed molecule, far too high. The methods' agreement is therefore also counted without it."}], "members": [{"member": "amorphous SiO₂ with 4.1 F per nm²; site 1; (*O)₂SiF₂; bond to *O (a back bond)", "note": "Its own record lists a doubt.", "r²SCAN+rVV10": 1.36, "CCSD(T) on a cluster": 1.84, "HSE06-D3(BJ)": 1.78, "rev-vdW-DF2": 1.4, "RPBE": 2.39, "ωB97M-V on a cluster": 1.71}, {"member": "amorphous SiO₂ with 4.1 OH per nm²; site 1; (*O)₂SiF₂; bond to *O (a back bond)", "note": "Its own record lists a doubt.", "r²SCAN+rVV10": 1.23, "CCSD(T) on a cluster": 1.63, "HSE06-D3(BJ)": 1.57, "rev-vdW-DF2": 1.28, "RPBE": 2.25, "ωB97M-V on a cluster": 1.52}, {"member": "amorphous Si₃N₄ with 4.3 F and 4.3 NH per nm²; site 1; (*N)₂SiF₂; bond to *N (a back bond)", "note": "Its own record lists a doubt.", "r²SCAN+rVV10": 0.43, "HSE06-D3(BJ)": 0.72, "rev-vdW-DF2": 0.47, "RPBE": 1.44}, {"member": "α-cristobalite SiO₂(101) with 4.9 F per nm²; site 1; (*O)₂SiF₂; bond to *O (a back bond)", "r²SCAN+rVV10": 1.49, "CCSD(T) on a cluster": 1.95, "HSE06-D3(BJ)": 1.89, "rev-vdW-DF2": 1.51, "RPBE": 2.45, "ωB97M-V on a cluster": 1.83}, {"member": "α-cristobalite SiO₂(101) with 4.9 single silanols per nm²; site 1; (*O)₂SiF₂; bond to *O (a back bond)", "r²SCAN+rVV10": 1.49, "CCSD(T) on a cluster": 1.88, "HSE06-D3(BJ)": 1.83, "rev-vdW-DF2": 1.49, "RPBE": 2.24, "ωB97M-V on a cluster": 1.76}, {"member": "β-Si₃N₄(0001) with 6.0 F and 6.0 NH per nm²; site 1; (*N)₂SiF₂; bond to *N (a back bond)", "note": "Its own record lists a doubt.", "r²SCAN+rVV10": 1.01, "HSE06-D3(BJ)": 1.45, "rev-vdW-DF2": 1.09, "RPBE": 2.16}, {"member": "β-Si₃N₄(0001) with 6.0 NH₂ and 6.0 NH per nm²; site 1; (*N)₂SiF₂; bond to *N (a back bond)", "note": "Its own record lists a doubt.", "r²SCAN+rVV10": 0.66, "HSE06-D3(BJ)": 1.03, "rev-vdW-DF2": 0.74, "RPBE": 1.9}], "agreement": {"margin": 0.03, "all methods but CCSD(T) on a cluster and RPBE and ωB97M-V on a cluster": {"on_each_member's_sign": {"agree": 7, "disagree": 0}, "on_each_pair's_order": {"agree": 20, "disagree": 0, "too_close_to_tell": 1}}, "all methods": {"on_each_member's_sign": {"agree": 7, "disagree": 0}, "on_each_pair's_order": {"agree": 18, "disagree": 1, "too_close_to_tell": 2}}, "HSE06-D3(BJ) against r²SCAN+rVV10": {"on_each_member's_sign": {"agree": 7, "disagree": 0}, "on_each_pair's_order": {"agree": 20, "disagree": 0, "too_close_to_tell": 1}, "mean_difference": 0.371, "mean_absolute_difference_as_percent_of_the_mean_size": 33.9, "mean_absolute_difference_in_changes_between_members_as_percent_of_their_mean_size": 12.9}, "rev-vdW-DF2 against r²SCAN+rVV10": {"on_each_member's_sign": {"agree": 7, "disagree": 0}, "on_each_pair's_order": {"agree": 20, "disagree": 0, "too_close_to_tell": 1}, "mean_difference": 0.0443, "mean_absolute_difference_as_percent_of_the_mean_size": 4.0, "mean_absolute_difference_in_changes_between_members_as_percent_of_their_mean_size": 7.1}, "RPBE against r²SCAN+rVV10": {"on_each_member's_sign": {"agree": 7, "disagree": 0}, "on_each_pair's_order": {"agree": 18, "disagree": 1, "too_close_to_tell": 2}, "mean_difference": 1.02, "mean_absolute_difference_as_percent_of_the_mean_size": 93.4, "mean_absolute_difference_in_changes_between_members_as_percent_of_their_mean_size": 36.0}, "CCSD(T) on a cluster against r²SCAN+rVV10": {"on_each_member's_sign": {"agree": 4, "disagree": 0}, "on_each_pair's_order": {"agree": 5, "disagree": 0, "too_close_to_tell": 1}, "mean_difference": 0.432, "mean_absolute_difference_as_percent_of_the_mean_size": 31.1, "mean_absolute_difference_in_changes_between_members_as_percent_of_their_mean_size": 36.3}, "ωB97M-V on a cluster against r²SCAN+rVV10": {"on_each_member's_sign": {"agree": 4, "disagree": 0}, "on_each_pair's_order": {"agree": 5, "disagree": 0, "too_close_to_tell": 1}, "mean_difference": 0.312, "mean_absolute_difference_as_percent_of_the_mean_size": 22.4, "mean_absolute_difference_in_changes_between_members_as_percent_of_their_mean_size": 31.9}}}, {"quantity": "the adsorption energy, in eV", "methods_and_checks": [{"for": ["amorphous SiO₂ with 4.1 F per nm²; site 1; (*O)₂SiF₂; bond to *O (a back bond)", "amorphous SiO₂ with 4.1 OH per nm²; site 1; (*O)₂SiF₂; bond to *O (a back bond)", "α-cristobalite SiO₂(101) with 4.9 F per nm²; site 1; (*O)₂SiF₂; bond to *O (a back bond)", "α-cristobalite SiO₂(101) with 4.9 single silanols per nm²; site 1; (*O)₂SiF₂; bond to *O (a back bond)"], "about": "Plane-wave PAW DFT on slabs in VASP 6.6.1, with no zero-point terms. A learned potential proposed the structures, r²SCAN+rVV10 converged them, and any other method is a single point on those. Where 17 saddles from the same search were set against experiments, mostly for small molecules on silicon and metals, r²SCAN+rVV10's energy from the gas was off by 0.38 eV on average (70% of their mean size), and too low in 16. Against seven measured activation energies of eliminations from silanes, halodisilanes and germanes in the gas, r²SCAN+rVV10 with zero-point terms was off by 0.18 eV on average (8%), and missed our mark on the changes between like reactions (0.28 eV off, or about 100% of their mean size). On those molecules ωB97M-V (7%) and CCSD(T) (5%) met our marks. The highest step of one atom's removal didn't predict the measured activation energies of eight whole etches of Si and SiO₂, and missed our mark. Three of those, all by halogens or their atoms, had a stage for which no path to a stable product was found, and the other five were off by 0.8 eV on average (about 80%). These checks, and any counts of repeated searches, are from calculations in our DFT code, another code. The quickest 26 of 28 steps that were searched afresh in both codes had the same sort of outcome, though in one a search found only a part of the path. Their r²SCAN+rVV10 barriers and other energies differed by a mean 0.018 eV (under 2%), and by at most 0.05 eV but for two reaction energies (0.13 and 0.28 eV), whose searches probably found different products. The other 2 weren't compared. RPBE has no dispersion term, so can put a state that dispersion binds, as it does a large adsorbed molecule, far too high. The methods' agreement is therefore also counted without it. A value “on a cluster” is a hybrid's on the slab, corrected to the named method on a cluster that is cut from it, and so isn't independent of that hybrid's."}, {"for": ["amorphous Si₃N₄ with 4.3 F and 4.3 NH per nm²; site 1; (*N)₂SiF₂; bond to *N (a back bond)", "β-Si₃N₄(0001) with 6.0 F and 6.0 NH per nm²; site 1; (*N)₂SiF₂; bond to *N (a back bond)", "β-Si₃N₄(0001) with 6.0 NH₂ and 6.0 NH per nm²; site 1; (*N)₂SiF₂; bond to *N (a back bond)"], "about": "Plane-wave PAW DFT on slabs in VASP 6.6.1, with no zero-point terms. A learned potential proposed the structures, r²SCAN+rVV10 converged them, and any other method is a single point on those. Where 17 saddles from the same search were set against experiments, mostly for small molecules on silicon and metals, r²SCAN+rVV10's energy from the gas was off by 0.38 eV on average (70% of their mean size), and too low in 16. Against seven measured activation energies of eliminations from silanes, halodisilanes and germanes in the gas, r²SCAN+rVV10 with zero-point terms was off by 0.18 eV on average (8%), and missed our mark on the changes between like reactions (0.28 eV off, or about 100% of their mean size). On those molecules ωB97M-V (7%) and CCSD(T) (5%) met our marks. The highest step of one atom's removal didn't predict the measured activation energies of eight whole etches of Si and SiO₂, and missed our mark. Three of those, all by halogens or their atoms, had a stage for which no path to a stable product was found, and the other five were off by 0.8 eV on average (about 80%). These checks, and any counts of repeated searches, are from calculations in our DFT code, another code. The quickest 26 of 28 steps that were searched afresh in both codes had the same sort of outcome, though in one a search found only a part of the path. Their r²SCAN+rVV10 barriers and other energies differed by a mean 0.018 eV (under 2%), and by at most 0.05 eV but for two reaction energies (0.13 and 0.28 eV), whose searches probably found different products. The other 2 weren't compared. RPBE has no dispersion term, so can put a state that dispersion binds, as it does a large adsorbed molecule, far too high. The methods' agreement is therefore also counted without it."}], "members": [{"member": "amorphous SiO₂ with 4.1 F per nm²; site 1; (*O)₂SiF₂; bond to *O (a back bond)", "note": "Its own record lists a doubt.", "r²SCAN+rVV10": -0.48, "CCSD(T) on a cluster": -0.36, "HSE06-D3(BJ)": -0.34, "rev-vdW-DF2": -0.36, "RPBE": 0.26, "ωB97M-V on a cluster": -0.36}, {"member": "amorphous SiO₂ with 4.1 OH per nm²; site 1; (*O)₂SiF₂; bond to *O (a back bond)", "note": "Its own record lists a doubt.", "r²SCAN+rVV10": -0.57, "CCSD(T) on a cluster": -0.53, "HSE06-D3(BJ)": -0.53, "rev-vdW-DF2": -0.51, "RPBE": -0.06, "ωB97M-V on a cluster": -0.52}, {"member": "amorphous Si₃N₄ with 4.3 F and 4.3 NH per nm²; site 1; (*N)₂SiF₂; bond to *N (a back bond)", "note": "Its own record lists a doubt.", "r²SCAN+rVV10": -0.47, "HSE06-D3(BJ)": -0.4, "rev-vdW-DF2": -0.38, "RPBE": 0.03}, {"member": "α-cristobalite SiO₂(101) with 4.9 F per nm²; site 1; (*O)₂SiF₂; bond to *O (a back bond)", "r²SCAN+rVV10": -0.3, "CCSD(T) on a cluster": -0.22, "HSE06-D3(BJ)": -0.21, "rev-vdW-DF2": -0.22, "RPBE": 0.21, "ωB97M-V on a cluster": -0.22}, {"member": "α-cristobalite SiO₂(101) with 4.9 single silanols per nm²; site 1; (*O)₂SiF₂; bond to *O (a back bond)", "r²SCAN+rVV10": -0.46, "CCSD(T) on a cluster": -0.4, "HSE06-D3(BJ)": -0.41, "rev-vdW-DF2": -0.36, "RPBE": 0.01, "ωB97M-V on a cluster": -0.4}, {"member": "β-Si₃N₄(0001) with 6.0 F and 6.0 NH per nm²; site 1; (*N)₂SiF₂; bond to *N (a back bond)", "note": "Its own record lists a doubt.", "r²SCAN+rVV10": -0.31, "HSE06-D3(BJ)": -0.22, "rev-vdW-DF2": -0.22, "RPBE": 0.15}, {"member": "β-Si₃N₄(0001) with 6.0 NH₂ and 6.0 NH per nm²; site 1; (*N)₂SiF₂; bond to *N (a back bond)", "note": "Its own record lists a doubt.", "r²SCAN+rVV10": -0.48, "HSE06-D3(BJ)": -0.4, "rev-vdW-DF2": -0.4, "RPBE": -0.01}], "agreement": {"margin": 0.03, "all methods but CCSD(T) on a cluster and RPBE and ωB97M-V on a cluster": {"on_each_member's_sign": {"agree": 7, "disagree": 0}, "on_each_pair's_order": {"agree": 14, "disagree": 0, "too_close_to_tell": 7}}, "all methods": {"on_each_member's_sign": {"agree": 1, "disagree": 3, "too_close_to_tell": 3}, "on_each_pair's_order": {"agree": 12, "disagree": 2, "too_close_to_tell": 7}}, "HSE06-D3(BJ) against r²SCAN+rVV10": {"on_each_member's_sign": {"agree": 7, "disagree": 0}, "on_each_pair's_order": {"agree": 14, "disagree": 0, "too_close_to_tell": 7}, "mean_difference": 0.08, "mean_absolute_difference_as_percent_of_the_mean_size": 18.2, "mean_absolute_difference_in_changes_between_members_as_percent_of_their_mean_size": 34.2}, "rev-vdW-DF2 against r²SCAN+rVV10": {"on_each_member's_sign": {"agree": 7, "disagree": 0}, "on_each_pair's_order": {"agree": 14, "disagree": 0, "too_close_to_tell": 7}, "mean_difference": 0.0886, "mean_absolute_difference_as_percent_of_the_mean_size": 20.2, "mean_absolute_difference_in_changes_between_members_as_percent_of_their_mean_size": 19.7}, "RPBE against r²SCAN+rVV10": {"on_each_member's_sign": {"agree": 1, "disagree": 3, "too_close_to_tell": 3}, "on_each_pair's_order": {"agree": 12, "disagree": 2, "too_close_to_tell": 7}, "mean_difference": 0.523, "mean_absolute_difference_as_percent_of_the_mean_size": 119.2, "mean_absolute_difference_in_changes_between_members_as_percent_of_their_mean_size": 82.1}, "CCSD(T) on a cluster against r²SCAN+rVV10": {"on_each_member's_sign": {"agree": 4, "disagree": 0}, "on_each_pair's_order": {"agree": 5, "disagree": 0, "too_close_to_tell": 1}, "mean_difference": 0.075, "mean_absolute_difference_as_percent_of_the_mean_size": 16.6, "mean_absolute_difference_in_changes_between_members_as_percent_of_their_mean_size": 31.3}, "ωB97M-V on a cluster against r²SCAN+rVV10": {"on_each_member's_sign": {"agree": 4, "disagree": 0}, "on_each_pair's_order": {"agree": 5, "disagree": 0, "too_close_to_tell": 1}, "mean_difference": 0.0775, "mean_absolute_difference_as_percent_of_the_mean_size": 17.1, "mean_absolute_difference_in_changes_between_members_as_percent_of_their_mean_size": 27.7}}}, {"quantity": "the reaction energy, in eV", "methods_and_checks": [{"for": ["amorphous SiO₂ with 4.1 F per nm²; site 1; (*O)₂SiF₂; bond to *O (a back bond)", "amorphous SiO₂ with 4.1 OH per nm²; site 1; (*O)₂SiF₂; bond to *O (a back bond)", "α-cristobalite SiO₂(101) with 4.9 F per nm²; site 1; (*O)₂SiF₂; bond to *O (a back bond)", "α-cristobalite SiO₂(101) with 4.9 single silanols per nm²; site 1; (*O)₂SiF₂; bond to *O (a back bond)"], "about": "Plane-wave PAW DFT on slabs in VASP 6.6.1, with no zero-point terms. A learned potential proposed the structures, r²SCAN+rVV10 converged them, and any other method is a single point on those. Where 17 saddles from the same search were set against experiments, mostly for small molecules on silicon and metals, r²SCAN+rVV10's energy from the gas was off by 0.38 eV on average (70% of their mean size), and too low in 16. Against seven measured activation energies of eliminations from silanes, halodisilanes and germanes in the gas, r²SCAN+rVV10 with zero-point terms was off by 0.18 eV on average (8%), and missed our mark on the changes between like reactions (0.28 eV off, or about 100% of their mean size). On those molecules ωB97M-V (7%) and CCSD(T) (5%) met our marks. The highest step of one atom's removal didn't predict the measured activation energies of eight whole etches of Si and SiO₂, and missed our mark. Three of those, all by halogens or their atoms, had a stage for which no path to a stable product was found, and the other five were off by 0.8 eV on average (about 80%). These checks, and any counts of repeated searches, are from calculations in our DFT code, another code. The quickest 26 of 28 steps that were searched afresh in both codes had the same sort of outcome, though in one a search found only a part of the path. Their r²SCAN+rVV10 barriers and other energies differed by a mean 0.018 eV (under 2%), and by at most 0.05 eV but for two reaction energies (0.13 and 0.28 eV), whose searches probably found different products. The other 2 weren't compared. RPBE has no dispersion term, so can put a state that dispersion binds, as it does a large adsorbed molecule, far too high. The methods' agreement is therefore also counted without it. A value “on a cluster” is a hybrid's on the slab, corrected to the named method on a cluster that is cut from it, and so isn't independent of that hybrid's."}, {"for": ["amorphous Si₃N₄ with 4.3 F and 4.3 NH per nm²; site 1; (*N)₂SiF₂; bond to *N (a back bond)", "β-Si₃N₄(0001) with 6.0 F and 6.0 NH per nm²; site 1; (*N)₂SiF₂; bond to *N (a back bond)", "β-Si₃N₄(0001) with 6.0 NH₂ and 6.0 NH per nm²; site 1; (*N)₂SiF₂; bond to *N (a back bond)"], "about": "Plane-wave PAW DFT on slabs in VASP 6.6.1, with no zero-point terms. A learned potential proposed the structures, r²SCAN+rVV10 converged them, and any other method is a single point on those. Where 17 saddles from the same search were set against experiments, mostly for small molecules on silicon and metals, r²SCAN+rVV10's energy from the gas was off by 0.38 eV on average (70% of their mean size), and too low in 16. Against seven measured activation energies of eliminations from silanes, halodisilanes and germanes in the gas, r²SCAN+rVV10 with zero-point terms was off by 0.18 eV on average (8%), and missed our mark on the changes between like reactions (0.28 eV off, or about 100% of their mean size). On those molecules ωB97M-V (7%) and CCSD(T) (5%) met our marks. The highest step of one atom's removal didn't predict the measured activation energies of eight whole etches of Si and SiO₂, and missed our mark. Three of those, all by halogens or their atoms, had a stage for which no path to a stable product was found, and the other five were off by 0.8 eV on average (about 80%). These checks, and any counts of repeated searches, are from calculations in our DFT code, another code. The quickest 26 of 28 steps that were searched afresh in both codes had the same sort of outcome, though in one a search found only a part of the path. Their r²SCAN+rVV10 barriers and other energies differed by a mean 0.018 eV (under 2%), and by at most 0.05 eV but for two reaction energies (0.13 and 0.28 eV), whose searches probably found different products. The other 2 weren't compared. RPBE has no dispersion term, so can put a state that dispersion binds, as it does a large adsorbed molecule, far too high. The methods' agreement is therefore also counted without it."}], "members": [{"member": "amorphous SiO₂ with 4.1 F per nm²; site 1; (*O)₂SiF₂; bond to *O (a back bond)", "note": "Its own record lists a doubt. It's to the lowest product found, which is at another bond or site than the path. The path's own is -0.69 eV in r²SCAN+rVV10.", "r²SCAN+rVV10": -0.79, "HSE06-D3(BJ)": -0.58, "rev-vdW-DF2": -0.65, "RPBE": -0.04}, {"member": "amorphous SiO₂ with 4.1 OH per nm²; site 1; (*O)₂SiF₂; bond to *O (a back bond)", "note": "Its own record lists a doubt. It's to the lowest product found, which is at another bond or site than the path. The path's own is -0.60 eV in r²SCAN+rVV10.", "r²SCAN+rVV10": -0.89, "HSE06-D3(BJ)": -0.78, "rev-vdW-DF2": -0.77, "RPBE": -0.31}, {"member": "amorphous Si₃N₄ with 4.3 F and 4.3 NH per nm²; site 1; (*N)₂SiF₂; bond to *N (a back bond)", "note": "Its own record lists a doubt. It's to the lowest product found, which is at another bond or site than the path. The path's own is -1.31 eV in r²SCAN+rVV10.", "r²SCAN+rVV10": -1.67, "HSE06-D3(BJ)": -1.46, "rev-vdW-DF2": -1.45, "RPBE": -0.85}, {"member": "α-cristobalite SiO₂(101) with 4.9 F per nm²; site 1; (*O)₂SiF₂; bond to *O (a back bond)", "note": "It's to the lowest product found, which is at another bond or site than the path. The path's own is -0.30 eV in r²SCAN+rVV10.", "r²SCAN+rVV10": -0.51, "HSE06-D3(BJ)": -0.28, "rev-vdW-DF2": -0.38, "RPBE": 0.31}, {"member": "α-cristobalite SiO₂(101) with 4.9 single silanols per nm²; site 1; (*O)₂SiF₂; bond to *O (a back bond)", "note": "It's to the lowest product found, which is at another bond or site than the path. The path's own is -0.29 eV in r²SCAN+rVV10.", "r²SCAN+rVV10": -0.63, "HSE06-D3(BJ)": -0.45, "rev-vdW-DF2": -0.5, "RPBE": 0.14}, {"member": "β-Si₃N₄(0001) with 6.0 F and 6.0 NH per nm²; site 1; (*N)₂SiF₂; bond to *N (a back bond)", "note": "Its own record lists a doubt. It's to the lowest product found. The path's own is +0.09 eV in r²SCAN+rVV10. The lowest product also has Si85–N103 formed, which its energy includes.", "r²SCAN+rVV10": -0.5, "HSE06-D3(BJ)": -0.19, "rev-vdW-DF2": -0.26, "RPBE": 1.0}, {"member": "β-Si₃N₄(0001) with 6.0 NH₂ and 6.0 NH per nm²; site 1; (*N)₂SiF₂; bond to *N (a back bond)", "note": "Its own record lists a doubt. It's to the lowest product found. The path's own is -0.19 eV in r²SCAN+rVV10. The lowest product also has Si85–N103 formed, which its energy includes.", "r²SCAN+rVV10": -0.95, "HSE06-D3(BJ)": -0.64, "rev-vdW-DF2": -0.72, "RPBE": 0.72}], "agreement": {"margin": 0.03, "all methods but RPBE": {"on_each_member's_sign": {"agree": 7, "disagree": 0}, "on_each_pair's_order": {"agree": 19, "disagree": 1, "too_close_to_tell": 1}}, "all methods": {"on_each_member's_sign": {"agree": 3, "disagree": 4}, "on_each_pair's_order": {"agree": 16, "disagree": 4, "too_close_to_tell": 1}}, "HSE06-D3(BJ) against r²SCAN+rVV10": {"on_each_member's_sign": {"agree": 7, "disagree": 0}, "on_each_pair's_order": {"agree": 19, "disagree": 1, "too_close_to_tell": 1}, "mean_difference": 0.223, "mean_absolute_difference_as_percent_of_the_mean_size": 26.3, "mean_absolute_difference_in_changes_between_members_as_percent_of_their_mean_size": 18.9}, "rev-vdW-DF2 against r²SCAN+rVV10": {"on_each_member's_sign": {"agree": 7, "disagree": 0}, "on_each_pair's_order": {"agree": 19, "disagree": 1, "too_close_to_tell": 1}, "mean_difference": 0.173, "mean_absolute_difference_as_percent_of_the_mean_size": 20.4, "mean_absolute_difference_in_changes_between_members_as_percent_of_their_mean_size": 14.0}, "RPBE against r²SCAN+rVV10": {"on_each_member's_sign": {"agree": 3, "disagree": 4}, "on_each_pair's_order": {"agree": 16, "disagree": 4, "too_close_to_tell": 1}, "mean_difference": 0.987, "mean_absolute_difference_as_percent_of_the_mean_size": 116.3, "mean_absolute_difference_in_changes_between_members_as_percent_of_their_mean_size": 103.7}}}]}